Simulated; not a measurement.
{"step": "Ru(CH2CHCH2)2(cod)* → Ru(CH2CHCH2)2* + cod*", "covered_by": "CO*, 12 in the cell, or 7.5 a nm²", "abbreviations": {"cod": "1,5-cyclooctadiene, C8H12"}, "face": "Ru(0001)", "about": "Part of a network of reactions for the thermal atomic layer deposition of Ru on itself. The slab was cut from the crystal at rev-vdW-DF2's lattice (a = 2.711, c = 4.276 Å), and is 6.4 Å thick, with its lowest 50% of atoms held. In rev-vdW-DF2's tests of this slab with Cl, CO and an adatom, a finer k-mesh than the energies' moved an energy of adsorption by up to 0.01 eV (0.5%), a wider cell (where the site was the same) by 0.01 eV (0.6%), and more held layers by 0.07 eV (3.3%), where the percentages are of those energies' mean size.", "method": "Plane-wave PAW DFT in our DFT code. rev-vdW-DF2 made the structures and vibrations, from starts that learned potentials proposed, and r²SCAN+rVV10, optB88-vdW and RPBE are single points on those structures. optB88-vdW is close kin to rev-vdW-DF2, so their agreement shows little. RPBE has no dispersion, so it binds large fragments too weakly, to the slab and to each other. A star marks what is adsorbed. Energies are electronic, with no zero-point energy unless they say so. PET-MAD ran with D3 dispersion. The slab is Ru100, with its lowest 50 atoms held, in a cell of 1.59 nm² by 27.5 Å, with a dipole correction. Its k-mesh is 2×2 shifted for structures and 3×3 shifted for energies, which are extrapolated from a Gaussian smearing of 0.2 eV. Each energy had a search for lower electronic states. rev-vdW-DF2's also tested for a magnet, and the other methods have spin only where it found one. In a bond or a structure the slab's atoms are marked (s) and the layer's (l), and z is from the slab's highest atom under the layer alone. Atoms count as bonded within 1.22 times the sum of their covalent radii plus 0.1 Å, and hollows of different stacking aren't told apart. Wavenumbers are with the slab held still, so by the reduced mass the stretch of a bond to one of its atoms is too low, by up to about half where that atom is much the lighter. The layer is held still too, so the stretch of a heavy atom's bond to one of its light atoms can be several times too low. The layer's copies are spectators, and whatever the equation names is added to them. Every structure has that same count, which stay whole on the slab but are arranged anew, and its energy is taken against the layer alone, as its own search arranged it, which needn't be the lowest way. What is added can squeeze the spectators into the rest of a small cell, which can cost more than on a wide face at this coverage. Only a metal atom that is added, bare or in a complex, may bond to spectators, and not if one of its ligands is their like. Any other bond to one counts as another species, and so as another step. Whether such a layer would form, or last at a process's temperature, isn't tested here. Each reactant and product is at its lowest found, in a cell of its own with the whole layer. But Ru(CH2CHCH2)2(cod)* was sought by landing the free molecule, so a lower form may lie behind a barrier. A path may pass through such a form, and the values still count from the given one.", "the_layer_alone_in_rev-vdW-DF2": {"copies_by_their_bonds": {"C to 1 Ru": 9, "C to 3 Ru": 3}}, "search": "The learned potential PET-MAD began 64 scans, tried tops in 208 further arrangements of the spectators, and refined the lowest. DFT tried 4 of its lowest paths, and a lower one may exist. Moves between sites, of the spectators too, are taken to be faster than the step.", "known_errors": ["Against 15 barriers of small molecules on Ru, Rh, Ir and NiAl, derived from measurements (three are those of functionals that match molecular beams, one of them RPBE), the mean absolute error was 0.41 eV (46% of the mean size) in rev-vdW-DF2, 0.50 (55%) in r²SCAN+rVV10, 0.35 (39%) in optB88-vdW and 0.16 (18%) in RPBE. On average rev-vdW-DF2 put the 7 from the gas 0.56 eV (77%) too low, the 5 splittings on the surface 0.29 eV (31%) too low and the 3 recombinations 0.28 eV (22%) too high. In rev-vdW-DF2, 29 differences between them of over 0.2 eV (0.87 on average) were 58% off, and 86% had the right sign. So rev-vdW-DF2 missed our pass mark (0.2 eV and 25%, with differences under 50% off and 85% right in sign). RPBE met it. Trends between faces are barely tested. No measured case had a halogen, a precursor or a large ligand, or was on Mo or a silicide.", "In all 26 whole reactions that were checked against tabulated enthalpies (of metal halides, carbonyls and RuO₄), all four methods put the way from the gaseous precursor to the film too far uphill, by a mean 1.6 to 1.9 eV a molecule (47% to 57% of the mean size). Their spread doesn't show this error, and how it's shared among the steps is unknown.", "That check is of clean faces. Among spectators only two values were checked, water's binding among O on Ru and CO's barrier to burning among O on Rh (with 0.44 of a layer, against the measured 0.5), and the mean absolute error was 0.18 eV (20% of the mean size) in rev-vdW-DF2, 0.33 (37%) in r²SCAN+rVV10, 0.18 (21%) in optB88-vdW and 0.27 (30%) in RPBE. These are too few for a pass.", "A lower arrangement may exist. A fragment that is no step's reactant has seldom had such a start.", "Of 161 random states and tops on covered faces, a search twice as long from another seed found one lower by over 0.1 eV for 29 (18%), by 1.12 eV at most, and only a higher one for 25. It found one for 1 of the 2 that had none.", "In 14 random cases with no spin in the narrower cells, VASP's r²SCAN+rVV10 gave the saddles' heights over their two ends within 0.008 eV of this program's on average (1.0% of their mean size), and 0.04 eV at worst."], "outcome": "On the lowest proposed path DFT couldn't converge this step's saddle, so the barrier is only an estimate, which may be too high or too low. The top is no stationary point: DFT relaxed it with its reacting coordinates held where PET-MAD's path was highest, and with springs on any other bond within the adsorbate that was about to part. Its distances from the slab were held too, as a first relaxation slid away from that point or was otherwise unsound. ", "in_rev-vdW-DF2": {"apart": {"Ru(CH2CHCH2)2(cod)*": "C to 1 Ru (×2)"}, "at_the_top": {"bonds_to_the_slab_Å": {"H11–Ru(s)": [1.95], "C13–Ru(s)": [2.2], "C15–Ru(s)": [2.22, 2.42, 2.52], "C28–Ru(s)": [2.46]}, "own_bonds_Å": {"Ru1–C2": 2.08, "Ru1–C5": 2.1, "C2–C5": 1.43, "Ru1–C7": 2.08, "C5–C7": 1.43, "Ru1–C10": 1.98, "C10–H11": 1.18, "C10–C13": 1.47, "C13–C15": 1.45, "C18–C20": 1.34, "C20–C22": 1.5, "C22–C25": 1.54, "C25–C28": 1.5, "C28–C30": 1.39, "C30–C32": 1.5, "C18–C35": 1.51, "C32–C35": 1.54}, "bader_charge_e": 0.32, "bader_charges_e": {"Ru1": 0.6, "C2": -0.12, "C5": -0.06, "C7": -0.12, "C10": -0.12, "C13": -0.12, "C15": -0.27, "C18": -0.03, "C20": -0.06, "C22": 0.03, "C25": 0.04, "C28": -0.16, "C30": -0.08, "C32": 0.04, "C35": 0.04}, "work_function_eV": {"the_layer_alone": 6.45, "with_it": 5.21}, "wavenumbers_cm-1": "71i 31i 38 42 61 81 88 97 108 116 124 140 172 189 228 230 251 280 289 301 331 348 361 393 450 450 460 478 501 567 592 639 641 663 679 709 719 749 778 794 805 837 852 860 867 894 903 933 945 949 965 971 978 987 995 999 1001 1007 1038 1064 1080 1119 1139 1151 1157 1172 1175 1191 1216 1236 1259 1279 1297 1308 1324 1332 1336 1353 1357 1370 1374 1388 1397 1424 1438 1449 1475 1504 1643 2157 2621 2729 2772 2827 2889 2934 2961 2971 2983 2986 2990 2996 3004 3015 3041 3044 3068 3075 3081 3091 3098", "to_the_nearest_spectators_Å": ["H36–O(l) 2.14", "H16–O(l) 2.22", "H34–O(l) 2.29"]}}, "notes": ["The clean face's top is no saddle.", "In RPBE the reactant lies above the free molecule at this structure, so barriers and rates from that state mean little there."], "run_times": ["a search for a fragment's layers with the learned potential PET-MAD (162 atoms): 6,387 s on 16 vCPUs (Intel Xeon).", "anneals by molecular dynamics, and relaxations with a learned potential, and not DFT (124 atoms): 108 s on one shared H100.", "relaxations with a learned potential, and not DFT (124 atoms): 2 s on one shared H100.", "rev-vdW-DF2 relaxation of a slab in our DFT code, 4 runs (124 atoms): 232 to 694 s each on 16 vCPUs (AMD EPYC).", "rev-vdW-DF2 single point on a slab in our DFT code, with a search for lower electronic states, 3 runs (124 atoms): 91 to 3,045 s each on 16 vCPUs (AMD EPYC, Intel Xeon).", "a search for a fragment's poses with the learned potential PET-MAD (137 atoms): 1,658 s on 16 vCPUs (Intel Xeon).", "a search for a step's saddles with the learned potential PET-MAD, 2 runs (137 to 161 atoms): 5,181 to 10,033 s each on 16 vCPUs (AMD EPYC, Intel Xeon).", "a search for a fragment's poses among spectators with the learned potential PET-MAD (161 atoms): 446 s on 16 vCPUs (AMD EPYC).", "rev-vdW-DF2 search for a saddle and its ends in our DFT code, with the learned potential PET-MAD choosing the steps (161 atoms): 18,251 s on 16 vCPUs (Intel Xeon).", "r²SCAN+rVV10 single point on a slab in our DFT code, with a search for lower electronic states, 2 runs (124 to 161 atoms): 943 to 1,275 s each on 16 vCPUs (Intel Xeon).", "optB88-vdW single point on a slab in our DFT code, with a search for lower electronic states, 2 runs (124 to 161 atoms): 149 to 215 s each on 16 vCPUs (AMD EPYC, Intel Xeon).", "RPBE single point on a slab in our DFT code, with a search for lower electronic states, 2 runs (124 to 161 atoms): 228 to 464 s each on 16 vCPUs (Intel Xeon).", "rev-vdW-DF2 relaxation of a held top in our DFT code, with the learned potential PET-MAD choosing the steps (161 atoms): 600 s on 16 vCPUs (Intel Xeon).", "a run of our DFT code that needed more memory (161 atoms): 501 s on 16 vCPUs (AMD EPYC).", "rev-vdW-DF2 single point on a slab in our DFT code, with a search for lower electronic states (161 atoms): 660 s on 32 vCPUs (Intel Xeon).", "rev-vdW-DF2 force constants of an adsorbate by finite differences in our DFT code, 7 runs (161 atoms): 1,362 to 5,137 s each on 16 vCPUs (AMD EPYC, Intel Xeon)."]}